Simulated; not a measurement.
{"material": "amorphous SiO₂/largely crystalline HfO₂ with an oxide layer of 75% Ti and 25% Be", "family": "dipole layers between amorphous silica and largely crystalline hafnia", "design": {"dopant": "Ti", "codopant": "Be", "share": 25}, "added_cations_1e14_per_cm2": {"Be": 1.81, "Ti": 5.44}, "method": "Learned potentials made this structure. NEP89 quenched the two films, and PET-MAD relaxed them, and then, with every mass set to 25 u, melted the middle of the stack at 5000 K, held it at 3200 K for 4.5 ps, cooled it to 1400 K in 9 ps and then to 100 K, and relaxed it. r²SCAN at 500 eV (PAW, Γ point, dipole correction) then relaxed it for up to 12 steps, towards 0.12 eV/Å. Atoms tagged 0 stayed where the potentials put them, and those tagged 2 moved as one body. The undoped stacks' and crystalline oxides' values were calculated beforehand in the DFT code, with the same PAW files. A threshold shift is the vacuum step of a blank, which is the same stack with a layer of HfO₂, less this stack's.", "check_against_measurements": "This method missed its check: for six elements, differences between mean shifts were 0.32 V off, where 0.25 was allowed and predicting no change gives 0.44. That supports a large change's direction, and not its size. The other quantities are unchecked. No measured shift was compared for Be. Measured with Ti alone, in other stacks: about +0.25 V for 1 nm of its oxide (Maeng et al., Applied Physics Letters 96, 082905, 2010).", "limits": "There is no silicon channel, gate metal or fixed charge, and the layer was put at the interface by hand. The potentials have no explicit long-range electrostatics. PET-MAD's energies favour large dipoles more than r²SCAN's do, so it probably exaggerates differences between layers. The slab's free faces can set its gap. The melt's height is fixed by an assumed volume for each oxide, which the added thickness mostly repeats.", "note": "This is one small glass. Its step scatters from glass to glass by 0.6 to 1.2 V, depending on the layer, so only the mean of many is a prediction. A state's shares are as the DFT code divides it among the atoms, and another division would give other shares.", "zero_of_the_shifts": "The blank only adds HfO₂ to HfO₂, which should shift nothing, yet its vacuum step lies 0.26 ± 0.05 V from that of the stack with no layer, for an unknown cause. So the zero of these shifts is unsure by about that much, and those from the blank were mostly more negative than the measured ones. This layer's mean shift is negative from the blank and positive from the stack with no layer, so the calculation doesn't show which way it moves a threshold.", "threshold_shift_of_all_cells_V": {"mean": -0.066, "standard_error": 0.066, "cells": 126, "mean_from_the_stack_with_no_layer": 0.199}, "r2SCAN": {"vacuum_step_hafnia_less_silica_eV": -1.665, "slab_gap_eV": 2.611, "highest_filled_state_shares": {"Si": 0.0, "O": 0.94, "Hf": 0.05, "Be": 0.0, "Ti": 0.0}, "lowest_empty_state_shares": {"Si": 0.01, "O": 0.22, "Hf": 0.01, "Be": 0.0, "Ti": 0.75}, "threshold_shift_V": -0.357, "largest_force_left_eV_per_angstrom": 0.091, "dopants": {"Be": {"effective_coordination_number": 2.87, "oxygen_bond_angstrom": 1.529, "share_of_its_oxygens_on_Si": 0.83, "share_of_its_oxygens_on_Hf": 0.17}, "Ti": {"effective_coordination_number": 3.87, "oxygen_bond_angstrom": 1.83, "share_of_its_oxygens_on_Si": 0.35, "share_of_its_oxygens_on_Hf": 0.52}}, "Si_O_Si_bridges": 41, "oxygens_on_one_Si": 14, "O_O_bonds": 0}, "structure_from_the_learned_potentials": {"cell_angstrom": [10.5, 10.5, 29.0], "elements": "Si O Si O Si O Si Si O O O Si O Si O O O Si O O O O Si O Si O O O O Si O O O O O O Si Si Si Si Si O O O O O Si O O O O O O O O O Si O O O Si Si O O O Si O Si O O Si Si O O Hf Hf O O Hf O Hf O O O O Hf Hf O Hf O Hf O O Hf O O O O O Hf O Hf O O O O Hf O O O O Hf O O Hf O O Hf Hf O O Hf O Hf Hf O Hf O O O Hf O O O Hf O O O O O O Hf Hf O O Be O O O Ti O O Ti O O Be O O Ti Ti Ti O O Ti O O", "tags": "0101000011111101111111011001100100101110100001111000001000010100110100101212211221211221122211122111212111112212111122111222121212212212221212221111111111111111111111", "positions_angstrom": [[3.743, 9.258, 7.476], [3.296, 6.59, 11.746], [0.996, 9.025, 6.635], [3.588, 0.035, 12.517], [5.669, 6.847, 7.642], [3.729, 0.395, 7.69], [1.188, 6.043, 6.315], [9.689, 3.949, 6.084], [8.348, 7.825, 13.829], [6.034, 1.217, 12.792], [6.199, 8.332, 16.182], [8.625, 0.323, 9.214], [1.265, 7.626, 10.418], [1.238, 3.479, 10.784], [6.398, 7.084, 9.067], [6.546, 6.113, 13.303], [2.118, 8.701, 12.672], [3.61, 5.02, 11.869], [0.198, 4.524, 10.122], [8.346, 9.096, 9.161], [6.673, 3.57, 14.222], [0.416, 2.281, 11.473], [3.985, 4.706, 6.437], [3.974, 2.684, 17.665], [1.353, 3.73, 15.318], [5.349, 4.508, 5.511], [6.988, 3.467, 7.345], [8.979, 0.587, 10.763], [4.155, 2.184, 11.35], [10.188, 5.199, 8.75], [9.614, 4.097, 7.711], [10.399, 0.137, 12.999], [8.946, 6.193, 9.034], [3.477, 3.138, 6.675], [0.845, 6.384, 12.712], [4.702, 2.614, 8.757], [1.846, 7.294, 11.891], [7.943, 6.641, 12.68], [3.894, 3.07, 10.04], [4.295, 1.884, 7.372], [5.762, 4.92, 14.108], [2.595, 9.152, 6.327], [4.532, 5.652, 7.687], [8.241, 4.316, 5.378], [0.747, 9.041, 8.245], [2.305, 2.97, 9.668], [10.385, 5.454, 13.624], [7.895, 7.324, 11.211], [0.515, 3.989, 13.938], [8.18, 1.117, 6.34], [0.695, 7.567, 5.968], [9.844, 1.242, 8.35], [0.072, 10.287, 6.146], [0.232, 5.026, 5.498], [1.758, 10.194, 10.453], [2.716, 5.594, 5.912], [6.854, 4.629, 6.193], [5.634, 1.477, 6.56], [7.288, 1.22, 8.751], [3.977, 2.017, 14.144], [9.772, 1.103, 6.698], [9.784, 1.265, 11.989], [5.046, 8.304, 7.14], [3.22, 8.6, 8.869], [4.351, 4.561, 10.499], [7.95, 7.461, 9.561], [6.85, 6.189, 6.703], [1.741, 8.906, 9.511], [0.929, 5.877, 7.926], [10.278, 2.436, 5.9], [4.407, 1.418, 12.721], [7.044, 1.832, 7.255], [9.99, 6.529, 18.151], [3.106, 3.103, 21.609], [3.613, 1.32, 15.985], [1.857, 6.595, 23.195], [5.96, 4.85, 23.619], [3.687, 7.302, 14.389], [3.262, 10.047, 19.323], [0.711, 4.846, 23.622], [1.858, 3.097, 23.195], [5.377, 5.311, 15.659], [8.355, 3.097, 21.609], [7.124, 0.96, 19.056], [9.148, 4.77, 19.872], [9.769, 8.345, 22.091], [7.107, 3.098, 23.196], [8.022, 4.839, 16.757], [3.147, 3.283, 19.402], [0.713, 8.346, 23.615], [4.52, 8.349, 22.091], [5.634, 10.099, 21.806], [4.222, 4.916, 19.977], [3.287, 6.423, 16.043], [4.146, 1.438, 19.896], [0.712, 1.348, 23.618], [8.354, 6.6, 21.609], [9.447, 1.275, 20.089], [1.93, 5.204, 18.855], [5.957, 8.267, 18.247], [3.154, 4.851, 23.567], [8.393, 6.874, 19.457], [0.383, 6.594, 21.806], [2.626, 4.685, 15.447], [4.378, 8.341, 19.941], [1.924, 8.417, 19.09], [8.537, 9.96, 19.452], [9.752, 8.358, 20.01], [0.385, 3.098, 21.805], [3.104, 10.097, 21.607], [8.213, 8.517, 17.926], [9.77, 4.846, 22.092], [1.732, 7.43, 16.636], [5.568, 9.047, 13.535], [0.505, 1.516, 17.482], [2.326, 0.48, 17.743], [8.404, 1.351, 23.567], [1.856, 10.096, 23.192], [0.312, 8.305, 17.698], [6.45, 3.324, 18.465], [3.41, 9.96, 15.297], [9.77, 1.348, 22.091], [5.962, 1.348, 23.621], [7.106, 6.598, 23.194], [8.166, 2.76, 19.527], [3.154, 8.348, 23.566], [3.138, 6.695, 19.46], [3.154, 1.349, 23.56], [7.043, 8.488, 19.965], [8.401, 4.849, 23.564], [4.52, 4.849, 22.092], [6.672, 6.279, 18.544], [8.405, 8.348, 23.567], [8.354, 10.099, 21.61], [0.066, 4.568, 18.319], [5.634, 3.098, 21.807], [3.105, 6.598, 21.609], [5.963, 8.35, 23.618], [5.706, 1.391, 16.35], [0.381, 10.097, 21.805], [4.914, 10.11, 18.151], [4.522, 1.348, 22.09], [7.108, 10.098, 23.196], [5.633, 6.6, 21.804], [1.276, 2.8, 18.922], [9.557, 7.578, 14.897], [10.219, 10.266, 18.108], [10.143, 6.241, 14.983], [8.691, 2.037, 12.949], [7.209, 1.867, 13.93], [9.964, 1.216, 15.73], [1.791, 2.196, 15.73], [6.48, 4.886, 17.272], [9.4, 2.781, 18.052], [4.274, 6.908, 17.784], [2.289, 10.04, 11.831], [9.0, 5.419, 12.752], [2.193, 4.205, 11.888], [9.655, 10.402, 14.699], [3.723, 9.002, 13.852], [6.869, 8.857, 14.671], [10.04, 8.849, 15.633], [7.753, 0.05, 14.67], [5.592, 1.579, 18.113], [0.334, 4.009, 16.506], [4.465, 4.653, 13.18]]}, "structure_after_r2SCAN": {"cell_angstrom": [10.5, 10.5, 29.0], "elements": "Si O Si O Si O Si Si O O O Si O Si O O O Si O O O O Si O Si O O O O Si O O O O O O Si Si Si Si Si O O O O O Si O O O O O O O O O Si O O O Si Si O O O Si O Si O O Si Si O O Hf Hf O O Hf O Hf O O O O Hf Hf O Hf O Hf O O Hf O O O O O Hf O Hf O O O O Hf O O O O Hf O O Hf O O Hf Hf O O Hf O Hf Hf O Hf O O O Hf O O O Hf O O O O O O Hf Hf O O Be O O O Ti O O Ti O O Be O O Ti Ti Ti O O Ti O O", "tags": "0101000011111101111111011001100100101110100001111000001000010100110100101212211221211221122211122111212111112212111122111222121212212212221212221111111111111111111111", "positions_angstrom": [[3.743, 9.258, 7.476], [3.273, 6.67, 11.722], [0.996, 9.025, 6.635], [3.476, 0.195, 12.55], [5.669, 6.847, 7.642], [3.729, 0.395, 7.69], [1.188, 6.043, 6.315], [9.689, 3.949, 6.084], [8.317, 7.954, 13.786], [5.961, 1.309, 12.813], [6.114, 8.514, 16.098], [8.626, 0.324, 9.201], [1.238, 7.686, 10.419], [1.234, 3.523, 10.774], [6.398, 7.084, 9.067], [6.503, 6.254, 13.282], [2.089, 8.789, 12.654], [3.587, 5.1, 11.821], [0.18, 4.558, 10.134], [8.351, 9.109, 9.125], [6.647, 3.705, 14.178], [0.413, 2.318, 11.448], [3.985, 4.706, 6.437], [3.914, 2.902, 17.617], [1.326, 3.868, 15.254], [5.349, 4.508, 5.511], [6.988, 3.467, 7.345], [8.98, 0.597, 10.748], [4.138, 2.285, 11.338], [10.188, 5.199, 8.75], [9.614, 4.097, 7.711], [10.371, 0.239, 12.998], [8.946, 6.193, 9.034], [3.477, 3.138, 6.675], [0.826, 6.46, 12.695], [4.702, 2.614, 8.757], [1.827, 7.372, 11.886], [7.91, 6.752, 12.659], [3.881, 3.135, 10.007], [4.295, 1.884, 7.372], [5.724, 5.046, 14.069], [2.595, 9.152, 6.327], [4.532, 5.652, 7.687], [8.241, 4.316, 5.378], [0.747, 9.041, 8.245], [2.29, 3.024, 9.643], [10.335, 5.572, 13.605], [7.88, 7.402, 11.183], [0.447, 4.096, 13.904], [8.18, 1.117, 6.34], [0.695, 7.567, 5.968], [9.844, 1.242, 8.35], [0.072, 10.287, 6.146], [0.232, 5.026, 5.498], [1.77, 10.246, 10.421], [2.716, 5.594, 5.912], [6.854, 4.629, 6.193], [5.634, 1.477, 6.56], [7.288, 1.22, 8.751], [3.913, 2.185, 14.139], [9.772, 1.103, 6.698], [9.755, 1.331, 11.956], [5.046, 8.304, 7.14], [3.22, 8.6, 8.869], [4.316, 4.638, 10.442], [7.955, 7.476, 9.537], [6.85, 6.189, 6.703], [1.745, 8.941, 9.506], [0.929, 5.877, 7.926], [10.278, 2.436, 5.9], [4.338, 1.554, 12.73], [7.044, 1.832, 7.255], [9.919, 6.8, 18.063], [3.07, 3.381, 21.537], [3.578, 1.469, 15.978], [1.822, 6.873, 23.124], [5.925, 5.127, 23.548], [3.64, 7.438, 14.357], [3.218, 10.307, 19.271], [0.675, 5.124, 23.55], [1.822, 3.375, 23.124], [5.32, 5.462, 15.607], [8.32, 3.374, 21.538], [7.067, 1.243, 19.033], [9.114, 5.042, 19.803], [9.734, 8.623, 22.02], [7.072, 3.375, 23.124], [7.981, 5.089, 16.687], [3.081, 3.546, 19.346], [0.678, 8.624, 23.544], [4.484, 8.627, 22.019], [5.599, 10.377, 21.734], [4.182, 5.173, 19.9], [3.224, 6.584, 16.011], [4.113, 1.7, 19.842], [0.677, 1.626, 23.547], [8.319, 6.878, 21.537], [9.416, 1.546, 20.011], [1.891, 5.464, 18.765], [5.912, 8.517, 18.177], [3.118, 5.129, 23.496], [8.339, 7.146, 19.394], [0.348, 6.872, 21.734], [2.573, 4.856, 15.363], [4.343, 8.598, 19.869], [1.891, 8.669, 19.051], [8.477, 10.235, 19.379], [9.709, 8.633, 19.926], [0.35, 3.376, 21.733], [3.068, 10.374, 21.536], [8.092, 8.808, 17.857], [9.735, 5.123, 22.021], [1.699, 7.64, 16.602], [5.515, 9.177, 13.443], [0.435, 1.78, 17.423], [2.247, 0.708, 17.708], [8.369, 1.629, 23.495], [1.821, 10.374, 23.121], [0.3, 8.556, 17.673], [6.415, 3.593, 18.4], [3.407, 10.108, 15.291], [9.735, 1.626, 22.02], [5.926, 1.625, 23.549], [7.07, 6.876, 23.123], [8.121, 3.031, 19.472], [3.119, 8.625, 23.494], [3.109, 6.946, 19.396], [3.118, 1.627, 23.489], [6.996, 8.745, 19.916], [8.366, 5.126, 23.492], [4.484, 5.127, 22.02], [6.64, 6.546, 18.469], [8.37, 8.626, 23.496], [8.318, 10.377, 21.538], [0.014, 4.836, 18.235], [5.598, 3.376, 21.735], [3.069, 6.876, 21.537], [5.927, 8.628, 23.546], [5.674, 1.629, 16.308], [0.346, 10.374, 21.734], [4.842, 10.369, 18.07], [4.486, 1.625, 22.018], [7.072, 10.376, 23.125], [5.598, 6.878, 21.732], [1.214, 3.066, 18.876], [9.531, 7.736, 14.851], [10.143, 10.514, 18.022], [10.105, 6.392, 14.945], [8.633, 2.134, 12.86], [7.171, 1.997, 13.886], [9.883, 1.426, 15.676], [1.754, 2.339, 15.678], [6.44, 5.14, 17.22], [9.331, 3.052, 17.989], [4.235, 7.13, 17.718], [2.238, 10.125, 11.822], [8.951, 5.524, 12.739], [2.183, 4.261, 11.871], [9.592, 10.568, 14.688], [3.687, 9.144, 13.839], [6.813, 8.991, 14.587], [9.99, 9.014, 15.597], [7.692, 0.18, 14.623], [5.551, 1.85, 18.069], [0.336, 4.156, 16.467], [4.455, 4.751, 13.125]]}, "run_times": ["melt and quench of 2 cells with the learned potential PET-MAD, 64 runs (166 atoms): 2,324 to 5,666 s each on 4 vCPUs (AMD EPYC, Intel Xeon).", "r²SCAN relaxation, 128 runs (166 atoms): 115 to 806 s each on 16 vCPUs (AMD EPYC, Intel Xeon).", "HSE06 single point, 4 runs (166 atoms): 637 to 804 s each on 16 vCPUs (AMD EPYC, Intel Xeon)."]}